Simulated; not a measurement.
{"what": "Modifying a surface, as before an etch: added Cl, on Ru(0001), with a quarter layer of O in hcp hollows (2×2)", "coverage": "8 Cl atoms in the cell, which is 7.9 per nm², or 1/2 for each (1×1) cell of the unreconstructed face", "series": "The coverage changes, through 4, 8, 12 and 16 in the cell.", "method": "Plane-wave PAW DFT in our DFT code, with a smooth cutoff centred on 570 eV, a shifted 3×3 mesh, a dipole correction, and Gaussian smearing of 0.2 eV, extrapolated to zero. Slabs and gases were relaxed in r²SCAN+rVV10. RPBE and rev-vdW-DF2 are single points on the r²SCAN+rVV10 structures and lattice, and of those only rev-vdW-DF2 has dispersion. The cell keeps the untreated lattice, so a modified layer can be strained. Energies have no zero-point, thermal or spin–orbit terms, and none is a barrier. Each slab's energy had a search for lower electronic states, spin-polarised ones included. Each gas is the lowest of a few shapes, in each functional's own lowest spin, which needn't be the measured ground state.", "starting_surface": "Ru₆₄O₄, over 100.8 Å². The slab was cut from the bulk crystal, with 4 atomic layers. The lowest 2 are held at the bulk's places.", "search": "Basin hopping with short anneals, on the learned potentials PET-MAD-XS and PET-MAD-S (1.6), which have no spin, tried 12,218 structures, with the added atoms on the surface, in its bonds and beneath it. The lowest structures at a lower coverage (repeated at other sites) and with other added elements were also tried here, first on a learned potential. The surface's own atoms could move, but none was added or lost. A structure didn't count if a molecule had come off, if two like added atoms had bonded, if one lay among the held atoms, or if it stood over 6 Å above the starting top. DFT calculated 5 of them and relaxed 2, with PET-MAD-S choosing the optimiser's steps. DFT ranked them without spin, apart from the few that had a search for lower states, and then tried 2 of the others again with spin. The lowest in this cell needn't be the real surface's form, nor one that it can reach.", "known_errors": "This kind's check against measurements passed for structures, and missed for energies and levels. In r²SCAN+rVV10, 25 bond lengths of adatoms on metals, Si and Ge were off by a mean 1.3% (0.03 Å), and the commonest site was right in all 30 layers, though for I on Ni(100) the lowest structure was a rebuilt one, and not the measured overlayer. It overbound H, O, Cl and I on metals by a mean 12% of the bond to the free atom (0.41 eV in 14 cases, against a mark of 8%), and by 28% in the four with a halogen. On those 14, rev-vdW-DF2 erred by 12% and RPBE by 5%. They take the lowest calculated coverage, which can be below the measured one. In r²SCAN+rVV10, eight changes of a work function, ionisation energy or electron affinity were off by a mean 38% (0.51 eV, against a mark of 25%), and 11 of 12 measured signs were right. The largest error was 87% (2.6 eV), for O on diamond, where the search found a rebuilt layer that the real surface needn't have. Against nine measured enthalpies of reactions among main-group gases, the bare electronic energies were off by a mean 2% (0.16 eV) in r²SCAN+rVV10, 8% in RPBE, 5% in rev-vdW-DF2 and 2% in HSE06. Against four of tungsten's fluorides, which also lack spin–orbit coupling, r²SCAN+rVV10 overbound by a mean 7% (0.9 eV). Removal energies haven't been checked against measurements, and aren't etch rates. They can jump by several eV between coverages, with how well the hole heals. Of about 1,600 whose remaining atoms another calculation also reached, a fifth were over 10% lower with the rest in its lowest known form. RPBE's removal energies can be far below the others'. In one test each on Si, TiN and HfO₂, relaxing the slabs in RPBE at its own volume raised them by 1, 5 and 19% (up to 0.65 eV), which closed under a fifth of that difference. A second search, twice as hard and from another seed, ended over 0.05 eV a cell above or below the first in 3 of 78 plain overlayers, and in 33 of 76 rebuilt layers. Those 33 differed by a median 3% of the mean reaction energy (0.04 eV), and four by over 10%. On the same structures and one k-point, VASP differed from our DFT code by a mean 0.7% in both 173 reaction energies (0.01 eV) and 100 removal energies (0.03 eV).", "lowest_structure_in_r²SCAN+rVV10": "The added atoms lie on the surface, and break none of its back bonds.", "reaction_energies_eV (negative is downhill)": [{"reaction": "1/2 Cl₂(g) → Cl(surface)", "mean_from_the_starting_surface": {"r²SCAN+rVV10": -2.1, "RPBE": -1.25, "rev-vdW-DF2": -1.87}, "methods_on_its_sign": "they agree", "mean_from_4_to_8_in_the_cell": {"r²SCAN+rVV10": -1.83, "RPBE": -0.95, "rev-vdW-DF2": -1.63}}, {"reaction": "Cl(g) → Cl(surface)", "mean_from_the_starting_surface": {"r²SCAN+rVV10": -3.41, "RPBE": -2.55, "rev-vdW-DF2": -3.29}, "methods_on_its_sign": "they agree"}, {"reaction": "HCl(g) → Cl(surface) + 1/2 H₂(g)", "mean_from_the_starting_surface": {"r²SCAN+rVV10": -1.14, "RPBE": -0.35, "rev-vdW-DF2": -1.01}, "methods_on_its_sign": "they agree"}], "taking_off_an_atom": {"about": "The energy to take one atom of the surface into the gas, alone or with ligands from within 5 Å. PET-MAD-S ranked up to 12 unlike atoms that have enough within that reach, mostly with only their own and the nearest others, and DFT relaxed what the easiest of those left behind. That had no further search, so each value is an upper bound on its reaction's energy in this cell. A lone atom was taken from a modified site. Bonds and moves are net changes, since a like atom can drop into the hole. Only these products were tried.", "from_this_surface": [{"leaves_as": "RuCl(g)", "its_unpaired_electrons_in_r²SCAN+rVV10": 3, "energy_eV": {"r²SCAN+rVV10": 6.51, "RPBE": 4.8, "rev-vdW-DF2": 6.86}, "methods_on_the_sign": "they agree", "bonds_cut": {"Ru–Ru": 9}, "its_ligands": "It had 1 of its 1 ligand already.", "atoms_tried": 2, "largest_move_of_the_rest_Å": 0.18}, {"leaves_as": "RuO₂Cl₂(g)", "its_unpaired_electrons_in_r²SCAN+rVV10": 0, "energy_eV": {"r²SCAN+rVV10": 6.73, "RPBE": 2.87, "rev-vdW-DF2": 6.05}, "methods_on_the_sign": "they agree", "bonds_cut": {"Ru–Ru": 9, "Ru–O": 5, "Ru–Cl": 3}, "net_bonds_gained_by_the_rest": {"Ru–Cl": 3}, "its_ligands": "It had 2 of its 4 ligands, and took 2 from other atoms.", "atoms_tried": 2, "largest_move_of_the_rest_Å": 1.77}, {"leaves_as": "RuOCl₄(g)", "its_unpaired_electrons_in_r²SCAN+rVV10": 0, "energy_eV": {"r²SCAN+rVV10": 8.27, "RPBE": 3.97, "rev-vdW-DF2": 7.47}, "methods_on_the_sign": "they agree", "bonds_cut": {"Ru–Ru": 9, "Ru–Cl": 5, "Ru–O": 3}, "its_ligands": "It had 1 of its 5 ligands, and took 4 from other atoms.", "atoms_tried": 2, "largest_move_of_the_rest_Å": 1.63}], "from_the_starting_surface": [{"leaves_as": "Ru(g)", "its_unpaired_electrons_in_r²SCAN+rVV10": 4, "energy_eV": {"r²SCAN+rVV10": 7.67, "RPBE": 6.69, "rev-vdW-DF2": 8.07}, "methods_on_the_sign": "they agree", "bonds_cut": {"Ru–Ru": 9}, "atoms_tried": 2, "largest_move_of_the_rest_Å": 0.06}]}, "the_modified_layer": {"about": "All in r²SCAN+rVV10, as means over each group. For the surface's own atoms, two numbers are the values before and after the modification. Bonds are judged by distance. A back bond joins two of the starting surface's atoms, other than H and terminal groups, and counts as broken once it's 25% longer or another atom has gone into it. ICOHP (more negative for a stronger covalent bond, and not a bond energy) and the bond order ICOBI come from our DFT code's own, still provisional projection, and compare only between bonds of the same elements. Bader's charges are left out where their basins are in doubt. Löwdin's depend on the projection, and show only trends.", "added_atoms": [{"atoms": "4 Cl, bonded to 1 Ru", "height_over_those_Å": 2.3, "Bader_charge_e": -0.45, "Löwdin_charge_e": -0.34, "Cl–Ru": {"length_Å": 2.298, "ICOHP_eV": -3.39, "ICOBI": 0.51}}, {"atoms": "4 Cl, bonded to 3 Ru, in an fcc hollow", "height_over_those_Å": 1.91, "Bader_charge_e": -0.32, "Löwdin_charge_e": -0.08, "Cl–Ru": {"length_Å": 2.419, "ICOHP_eV": -2.01, "ICOBI": 0.29}}], "lowest_and_highest_added_atom_over_the_starting_top_Å": [0.75, 1.13], "mean_distance_to_the_nearest_like_added_atom_Å": {"Cl": 3.14}, "the_surface's_atoms": [{"atoms": "16 Ru, bonded to 1 Cl of the added atoms", "rise_Å": -0.01, "Bader_charge_e": [0.18, 0.38], "change_of_Löwdin_charge_e": 0.12, "back_bonds_an_atom": {"before": 9.8, "kept": 9.8}, "kept_back_bonds": {"to": "O, Ru", "length_Å": [2.615, 2.61], "ICOHP_eV": [-1.64, -1.59], "ICOBI": [0.344, 0.324]}}], "broken_back_bonds_in_the_cell": 0}, "levels_eV": {"work_function_before_and_after": {"r²SCAN+rVV10": [5.29, 6.11], "RPBE": [5.0, 5.76], "rev-vdW-DF2": [5.44, 6.06]}, "its_change": {"r²SCAN+rVV10": 0.82, "RPBE": 0.76, "rev-vdW-DF2": 0.62}}, "other_structures": {"others_that_r²SCAN+rVV10_relaxed_to_within_0.01_to_0.2_eV_a_cell": 0, "some_with_other_sites_or_bonds (which needn't be the next lowest)": [{"r²SCAN+rVV10_energy_above_this_one_eV_a_cell": 1.43, "added_atoms": "4 Cl bonded to 1 Ru; 4 Cl bonded to 3 Ru. Broken bonds of the surface's own: 4. New ones: 4."}]}, "structure": {"about": "Relaxed in r²SCAN+rVV10, in Cartesian Å, and without its 32 deepest atoms.", "cell": [[10.788, 0.0, 0.0], [-5.394, 9.343, 0.0], [0.0, 0.0, 27.0]], "added": ["Cl 0.00 7.79 10.63", "Cl 2.70 3.11 10.63", "Cl 5.39 7.79 10.63", "Cl 8.09 3.12 10.63", "Cl 0.00 4.67 10.25", "Cl 2.69 0.00 10.25", "Cl 8.09 0.00 10.25", "Cl 5.39 4.67 10.25"], "others": ["O 0.00 1.56 9.44", "O -2.70 6.23 9.44", "O 2.69 6.23 9.44", "O 5.39 1.56 9.44", "Ru 0.00 3.19 8.34", "Ru -2.70 7.86 8.34", "Ru 3.98 0.74 8.34", "Ru 1.28 5.41 8.34", "Ru 2.69 7.86 8.34", "Ru 5.39 3.19 8.34", "Ru 9.37 0.74 8.34", "Ru 6.68 5.41 8.34", "Ru 1.41 0.74 8.34", "Ru -1.29 5.42 8.34", "Ru 4.11 5.42 8.34", "Ru 6.80 0.74 8.34", "Ru 2.70 3.12 8.34", "Ru 0.00 7.79 8.34", "Ru 5.39 7.79 8.34", "Ru 8.09 3.12 8.34", "Ru -1.34 3.90 6.27", "Ru -4.04 8.57 6.27", "Ru 2.69 1.55 6.27", "Ru 1.35 8.57 6.27", "Ru 4.05 3.90 6.27", "Ru 8.09 1.55 6.27", "Ru 0.00 6.22 6.27", "Ru 5.39 6.22 6.27", "Ru 1.34 3.90 6.27", "Ru -1.36 8.57 6.27", "Ru 4.04 8.57 6.27", "Ru 6.73 3.90 6.27", "Ru 0.00 1.56 6.25", "Ru -2.70 6.23 6.25", "Ru 2.69 6.23 6.25", "Ru 5.39 1.56 6.25"]}, "run_times": ["r²SCAN+rVV10 relaxation of the starting surface in our DFT code, with other functionals' single points (68 atoms): 2,077 s on 16 vCPUs (AMD EPYC).", "r²SCAN+rVV10 relaxations of a gas in our DFT code, with other functionals' single points, 8 runs (1 to 6 atoms): 29 to 3,829 s each on 8 vCPUs (AMD EPYC, Intel Xeon).", "relaxations with the treatment undone, on the learned potential PET-MAD-S (1.6): 39 s on 32 vCPUs (Intel Xeon).", "r²SCAN+rVV10 relaxations of the surfaces that products leave behind, in our DFT code, with other functionals' single points, 2 runs (67 to 74 atoms): 899 to 4,204 s each on 32 vCPUs (AMD EPYC, Intel Xeon).", "basin hopping on the learned potentials PET-MAD-XS and PET-MAD-S (1.6), 2 runs (76 atoms): 1,134 to 1,368 s each on 16 vCPUs (AMD EPYC).", "r²SCAN+rVV10 relaxations of a coverage's candidates in our DFT code, with other functionals' single points, 2 runs (76 atoms): 1,342 to 2,447 s each on 32 vCPUs (AMD EPYC, Intel Xeon).", "relaxations with a learned potential, and not DFT, 2 runs (76 atoms): 1 s each on one shared H100.", "a look for atoms to remove, on the learned potential PET-MAD-S (1.6): 28 s on 32 vCPUs (AMD EPYC 9755)."]}